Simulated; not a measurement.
{"material": "amorphous Si₅₅C₄₅ at 2.680 g/cm³", "family": "covalent amorphous films", "design": {"base": "C", "second": "Si", "second_percent": 55, "third": null, "third_percent": 0, "fourth": null, "fourth_percent": 0, "packing": 105}, "nominal_atomic_percent": {"C": 45.0, "Si": 55.0}, "method": "One cell of this glass, which learned potentials quenched from the melt and DFT then relaxed. One cell's values scatter about the glass's. Springs hindered gas molecules from forming while it was hot, and where there is Si they also hinder any O from bonding to C or H. The density is an input. So fast a quench leaves far more dangling bonds than a real film has, and the composition may really crystallise or unmix. VASP then calculated the cells in r²SCAN+rVV10 at one k-point, without spin. A cell counts as relaxed if no force is over 0.15 eV/Å. A learned potential proposes how the ions follow a strain or a field, and directions in which it slides are pinned. That can leave one cell's modulus a fifth too high. The moduli are Voigt's averages, an upper bound. Neighbours are counted within 0.4 Å of the sum of their covalent radii but not across four-membered rings, and their means are over the atoms other than hydrogen. The mean bond length averages each kind of bond's median, and leaves out bonds to hydrogen. The formation energy is from the elements' crystals and molecules, whose runs had their own cutoff and k-meshes, with no correction. The electrons' responses are plain r²SCAN's. The spectrum is of independent electrons on a finer mesh, with the empty bands raised by HSE06's shift. The index is at 633 nm, from ε∞ in a finite field, with that spectrum's dispersion. A defect's absorption can pull a cell's index below √ε∞.", "check_against_measurements": {"summary": "Against measurements on deposited films, at their measured densities, this method's mean error, and its root-mean-square error in a change, were: Young's modulus 15% high and 31% (9 cases, and 4 with no value); index 31% high and 76% (10 cases, and 7 with no value); dielectric constant κ 4% low and 23% (13 cases, and 1 with no value). Over amorphous materials of all sorts, they were 1% high and 2% for 50 bond lengths, and 1% high and 13% for 53 coordination numbers. The index did no better than predicting no change. No formation energy or thermal conductivity was compared.", "properties": {"Young's modulus": {"bar": "missed, with an error in a change of 31%, against a bar of 22% and 143% for predicting no change", "least_change_taken_as_resolved": "37%"}, "dielectric constant κ": {"bar": "missed, with an error in a change of 23%, against a bar of 15% and 40% for predicting no change", "least_change_taken_as_resolved": "27%"}, "mean bond length": {"bar": "missed, with an error in a change of 2.7% among films, against a bar of 2% and 22% for predicting no change", "least_change_taken_as_resolved": "4%"}, "mean coordination number": {"bar": "missed, with an error in a change of 13% (15% among films), against a bar of 10% and 69% for predicting no change", "least_change_taken_as_resolved": "17%"}}, "failed": {"refractive index": "an error in a change of 76%, against a bar of 3.5% and 18% for predicting no change"}}, "atoms_in_the_cell": {"C": 45, "Si": 55}, "density_g_per_cm3": 2.68, "youngs_modulus_gpa": 239.278, "mean_coordination": 3.88, "mean_bond_length_angstrom": 1.989, "formation_energy_ev_per_atom": 0.25, "pressure_gpa": -9.606, "static_dielectric_constant": 15.393, "refractive_index": 3.22, "bulk_modulus_gpa": 120.855, "shear_modulus_gpa": 102.254, "electronic_dielectric_constant": 9.874, "hse06_gap_between_levels_at_gamma_ev": 0.799, "failures": [], "structure_from_the_learned_potential": {"cubic_cell_side_angstrom": 10.891, "positions_angstrom": {"C": [[0.947, 8.727, 3.455], [10.396, 9.939, 5.801], [1.614, 10.717, 1.019], [9.991, 0.525, 3.42], [7.368, 10.309, 2.193], [3.57, 7.62, 4.18], [8.974, 0.911, 0.032], [4.408, 3.923, 7.974], [0.034, 2.89, 1.484], [10.165, 5.986, 2.389], [6.01, 10.87, 10.101], [3.158, 6.071, 9.462], [0.208, 6.777, 5.706], [10.424, 2.906, 9.144], [7.327, 10.501, 5.234], [7.195, 2.671, 8.915], [0.697, 5.487, 10.785], [8.368, 7.919, 6.876], [0.181, 3.514, 4.408], [2.764, 7.696, 1.192], [2.583, 2.117, 3.004], [2.338, 4.87, 2.53], [0.434, 0.024, 8.884], [4.141, 9.97, 8.181], [8.796, 7.971, 3.832], [1.359, 8.346, 9.494], [2.212, 8.992, 6.523], [5.717, 5.986, 5.887], [5.475, 4.541, 10.826], [6.699, 5.884, 8.529], [8.148, 2.65, 3.431], [7.197, 8.262, 10.87], [10.071, 9.054, 0.957], [4.227, 0.003, 4.895], [9.208, 2.068, 6.252], [0.252, 8.144, 8.368], [7.436, 5.52, 2.112], [3.672, 6.766, 8.401], [6.536, 2.214, 1.201], [6.131, 2.699, 5.773], [3.26, 4.081, 5.256], [1.533, 2.406, 7.092], [5.301, 4.226, 3.098], [8.481, 5.079, 5.33], [8.83, 4.464, 10.571]], "Si": [[7.283, 9.198, 3.77], [8.893, 5.807, 0.952], [9.671, 8.151, 5.521], [1.859, 6.859, 10.558], [0.6, 9.715, 7.33], [9.122, 0.355, 5.265], [7.114, 4.429, 9.711], [9.434, 0.068, 9.158], [8.557, 6.071, 3.558], [1.023, 1.835, 8.741], [4.934, 2.876, 0.602], [6.984, 9.235, 6.609], [5.897, 0.958, 4.839], [2.903, 8.506, 8.276], [8.893, 2.116, 8.147], [4.686, 7.827, 0.752], [5.07, 4.313, 4.958], [2.884, 2.208, 10.295], [4.261, 9.403, 3.438], [1.636, 1.646, 1.377], [4.51, 0.715, 9.103], [5.914, 9.548, 8.679], [7.006, 3.692, 2.405], [0.043, 2.905, 6.179], [2.667, 0.6, 4.044], [0.25, 6.428, 7.602], [5.024, 5.682, 7.598], [6.287, 9.645, 0.728], [0.628, 4.807, 1.587], [2.179, 9.349, 2.099], [9.182, 10.63, 1.613], [0.785, 9.865, 10.528], [0.495, 10.394, 4.199], [1.983, 3.709, 4.011], [5.615, 5.636, 1.618], [10.059, 2.429, 3.141], [10.374, 5.026, 5.453], [9.751, 2.705, 0.006], [7.956, 3.165, 5.259], [7.182, 1.417, 10.486], [1.775, 7.877, 5.008], [10.47, 4.815, 9.486], [6.898, 1.184, 2.733], [6.14, 7.423, 9.665], [3.174, 6.556, 2.61], [7.486, 6.177, 6.683], [5.228, 7.664, 5.19], [2.948, 3.463, 6.852], [3.867, 9.806, 6.345], [3.73, 3.496, 2.375], [10.345, 7.943, 2.56], [3.87, 4.355, 9.722], [8.936, 7.908, 10.856], [9.261, 8.446, 8.616], [5.676, 2.512, 7.731]]}}, "structure_relaxed_by_dft": {"cubic_cell_side_angstrom": 10.891, "positions_angstrom": {"C": [[0.971, 8.71, 3.45], [10.373, 9.932, 5.798], [1.641, 10.722, 1.015], [9.968, 0.498, 3.407], [7.347, 10.284, 2.177], [3.634, 7.68, 4.224], [8.988, 0.903, 0.032], [4.41, 3.933, 7.956], [0.048, 2.884, 1.469], [10.208, 5.963, 2.389], [6.058, 10.864, 10.076], [3.184, 6.118, 9.455], [0.243, 6.752, 5.749], [10.449, 2.9, 9.134], [7.299, 10.46, 5.204], [7.209, 2.687, 8.914], [0.72, 5.491, 10.778], [8.345, 7.913, 6.87], [0.189, 3.472, 4.382], [2.783, 7.722, 1.205], [2.587, 2.106, 2.988], [2.401, 4.865, 2.517], [0.422, 0.012, 8.915], [4.069, 10.064, 8.231], [8.846, 7.949, 3.803], [1.337, 8.351, 9.518], [2.16, 9.063, 6.551], [5.756, 5.913, 5.848], [5.49, 4.549, 10.826], [6.671, 5.904, 8.524], [8.149, 2.6, 3.419], [7.112, 8.123, 0.167], [10.078, 9.06, 0.935], [4.182, 0.064, 4.96], [9.214, 2.041, 6.247], [0.211, 8.159, 8.392], [7.475, 5.495, 2.103], [3.628, 6.78, 8.326], [6.529, 2.188, 1.196], [6.148, 2.682, 5.78], [3.273, 4.049, 5.256], [1.573, 2.314, 7.086], [5.333, 4.201, 3.094], [8.508, 5.061, 5.323], [8.836, 4.467, 10.549]], "Si": [[7.262, 9.113, 3.734], [8.931, 5.813, 0.932], [9.66, 8.151, 5.512], [1.874, 6.877, 10.576], [0.534, 9.72, 7.354], [9.078, 0.326, 5.252], [7.11, 4.448, 9.705], [9.421, 0.082, 9.168], [8.597, 6.047, 3.557], [1.024, 1.803, 8.74], [4.953, 2.906, 0.617], [6.861, 9.158, 6.519], [5.904, 0.945, 4.854], [2.883, 8.535, 8.287], [8.894, 2.11, 8.139], [4.65, 7.886, 0.667], [5.101, 4.268, 4.962], [2.884, 2.283, 10.3], [4.207, 9.494, 3.523], [1.627, 1.651, 1.364], [4.555, 0.768, 9.156], [5.892, 9.567, 8.611], [7.032, 3.675, 2.406], [0.057, 2.894, 6.183], [2.623, 0.605, 4.034], [0.182, 6.482, 7.626], [4.998, 5.695, 7.541], [6.252, 9.618, 0.724], [0.659, 4.796, 1.587], [2.203, 9.363, 2.111], [9.165, 10.617, 1.622], [0.743, 9.837, 10.574], [0.461, 10.37, 4.181], [1.989, 3.689, 4.004], [5.646, 5.649, 1.642], [10.069, 2.4, 3.119], [10.408, 4.975, 5.433], [9.762, 2.7, 10.89], [7.977, 3.149, 5.254], [7.213, 1.415, 10.485], [1.821, 7.914, 5.015], [10.496, 4.792, 9.507], [6.883, 1.148, 2.741], [6.149, 7.443, 9.67], [3.277, 6.57, 2.609], [7.492, 6.148, 6.68], [5.43, 7.589, 5.046], [2.971, 3.406, 6.842], [3.497, 10.283, 6.503], [3.752, 3.471, 2.394], [10.376, 7.924, 2.549], [3.914, 4.399, 9.71], [8.878, 7.925, 10.873], [9.188, 8.478, 8.614], [5.701, 2.536, 7.723]]}}, "run_times": ["melt and quenches on learned NEPs in LAMMPS, and an anneal on PET-MAD-S 1.6, 6 runs (100 atoms): 3,962 to 5,301 s each on 4 vCPUs (AMD EPYC).", "r²SCAN+rVV10 relaxation in VASP, 6 runs (100 atoms): 274 to 1,040 s each on 16 vCPUs (AMD EPYC, Intel Xeon).", "r²SCAN response to a field in VASP, 3 runs (100 atoms): 1,389 to 1,871 s each on 16 vCPUs (AMD EPYC).", "r²SCAN+rVV10 force constants in VASP, 3 runs (100 atoms): 301 to 545 s each on 16 vCPUs (AMD EPYC, Intel Xeon).", "r²SCAN+rVV10 elastic constants in VASP, 6 runs (100 atoms): 527 to 975 s each on 16 vCPUs (AMD EPYC, Intel Xeon).", "HSE06 levels in VASP, 4 runs (100 atoms): 59 to 127 s each on 16 vCPUs (AMD EPYC, Intel Xeon).", "r²SCAN optical spectrum in VASP, 4 runs (100 atoms): 261 to 463 s each on 16 vCPUs (AMD EPYC, Intel Xeon).", "r²SCAN response to a field in VASP, with no result: 72 s on 16 vCPUs (AMD EPYC)."]}